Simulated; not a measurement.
{"formula": "CaLa2MgO", "space_group": "P4/mmm", "property": "electric field gradients and quadrupole couplings", "method": {"name": "r²SCAN+rVV10", "program": "dft", "known_error": "In our tests on 74 crystals, 83 quadrupole couplings of various elements lay typically 10% from the measured ones, and within 25% four times in five, though small ones can be far off."}, "notes": ["The gradients are for atoms at rest. Vzz is the tensor's principal value of largest size. A coupling is the size of eQVzz/h, for the isotope's tabulated quadrupole moment Q (Stone, IAEA, INDC(NDS)-0833, 2021)."], "caution": "Some of these results are doubtful; see the notes after them.", "values": {"sites": {"Ca": {"Vzz_1e21_V_per_m2": -2.31, "asymmetry": 0.0, "isotope": "43Ca", "quadrupole_coupling_size_MHz": 2.28, "highest_NQR_line_MHz": 0.488}, "La": {"Vzz_1e21_V_per_m2": -11.0, "asymmetry": 0.41, "Vzz_axis": "at right angles to c (towards a neighbouring O)", "isotope": "139La", "quadrupole_coupling_size_MHz": 54.9, "highest_NQR_line_MHz": 11.6}, "Mg": {"Vzz_1e21_V_per_m2": 0.49, "asymmetry": 0.0, "isotope": "25Mg", "quadrupole_coupling_size_MHz": 2.38, "highest_NQR_line_MHz": 0.713}, "O": {"Vzz_1e21_V_per_m2": 0.66, "asymmetry": 0.0, "isotope": "17O", "quadrupole_coupling_size_MHz": 0.411, "highest_NQR_line_MHz": 0.123}}}, "structure": {"cell": {"a": 5.141, "c": 4.88}, "sites": [["Ca", "1a", 0, 0, 0], ["La", "2e", 0, 0.5, 0.5], ["Mg", "1c", 0.5, 0.5, 0], ["O", "1b", 0, 0, 0.5]], "relaxed_in": "r²SCAN+rVV10", "starting_structure": "a calculated one from the Alexandria database"}, "ground_state": {"method": "r²SCAN+rVV10", "program": "dft", "energy_above_hull_meV_per_atom": 82, "magnetic_order": "none"}, "notes_on_the_results": {"notes": ["At Ca, Mg and O, a coarser mesh of k-points may change the gradient by up to a quarter, or by 0.04 × 10²¹ V/m² where it is small."]}, "run_times": {"this_property": ["r²SCAN+rVV10 single point with electric field gradients (5 atoms, 3,168 k-points): 6 s on 16 vCPUs (AMD EPYC).", "r²SCAN+rVV10 single point with electric field gradients (5 atoms, 1,458 k-points): 28 s on 4 vCPUs (Intel Xeon).", "Together these used 3.5 vCPU-minutes."]}}